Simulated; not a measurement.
{"formula": "K2Hg3IrO6", "space_group": "C2/m", "property": "relaxed structure and formation energy", "method": {"name": "r²SCAN", "program": "The DFT code, and the DFT code for spin–orbit coupling, in r²SCAN's locally collinear form", "known_error": "On oxides and halides in our tests, it missed measured formation enthalpies by 0.07 eV per atom and volumes by 1% on average. Its competing phases and elements may have used any of our builds. Put on one zero, their energies agreed within 0.13 meV per atom in nine of ten, but about one magnetic run in fifty ended in another state."}, "notes": ["A learned potential took the relaxation's first steps, and DFT finished it. No distortion of lower symmetry was looked for, except any that an order of spins or orbitals brings, so the crystal may be unstable against one.", "The values with spin–orbit coupling rest on a further run, with no atom moved and the spins started along c. All the others leave it out.", "The hull is built from a list of measured and predicted phases of these elements, in the same method. Most of those were relaxed by a learned potential and then loosely by DFT, which in a few left the potential's cell as it was.", "In our tests the cohesive energies of 22 transition metals missed by 0.4 eV per atom on average, and a compound carries its elements' errors in proportion.", "A label such as Hg1 counts that element's sites, in the structure's order.", "The formation energy is relative to bcc K, solid Hg, fcc Ir and O₂ molecules.", "Our list of phases has no other structure of this formula, so none was compared.", "Its two gaps alone don't show whether spin–orbit coupling has inverted the bands.", "Without a U, r²SCAN can turn an insulating oxide or halide with moments into a metal.", "The magnetic orders were compared without spin–orbit coupling, which is strong on Ir, and can change which is lowest.", "r²SCAN can give a metal moments that are too large, or that the real one lacks, and can choose the wrong order."], "structure": {"cell": {"a": 6.017, "b": 11.289, "c": 5.867, "beta": 108.61}, "sites": [["K", "4g", 0, 0.176, 0], ["Hg", "2c", 0, 0, 0.5], ["Hg", "4h", 0, 0.3586, 0.5], ["Ir", "2b", 0, 0.5, 0], ["O", "4i", 0.2838, 0, 0.1817], ["O", "8j", 0.1892, 0.3805, 0.2348]], "relaxed_in": "r²SCAN", "before_relaxation": {"source": "a calculated one from the Alexandria database", "space_group": "C2/m", "cell": {"a": 6.188, "b": 11.488, "c": 6.073, "beta": 109.87}, "sites": [["K", "4g", 0, 0.1743, 0], ["Hg", "2c", 0, 0, 0.5], ["Hg", "4h", 0, 0.3614, 0.5], ["Ir", "2b", 0, 0.5, 0], ["O", "4i", 0.2931, 0, 0.1784], ["O", "8j", 0.1875, 0.382, 0.2241]]}}, "values": {"formation_energy_eV_per_atom": -0.825, "energy_above_hull_meV_per_atom": 71, "cohesive_energy_eV_per_atom": 3.1, "band_gap_eV": 0.0, "states_at_fermi_level_per_eV_per_atom": null, "unenhanced_sommerfeld_coefficient_mJ_per_K2_per_mol_of_atoms": null, "density_g_per_cm3": 8.51, "volume_Å3_per_atom": 15.74, "magnetic_order": "antiferromagnetic", "kind_of_order_is_decided_in_this_method": null, "net_moment_μB_per_formula_unit": 0.0, "formation_energy_with_spin_orbit_eV_per_atom": -0.825, "band_gap_with_spin_orbit_eV": 0.11, "dimensions_of_bonding": 3, "is_polar": false, "nearest_neighbours_Å": {"Ir–O": 1.93, "Hg–O": 2.22, "K–O": 2.62}, "neighbours": {"K": "6 O (2 at 2.62, 2 at 2.73 and 2 at 2.74 Å)", "Hg1": "6 O (4 at 2.43 and 2 at 2.91 Å)", "Hg2": "4 O (2 at 2.22 and 2 at 2.49 Å, the nearest two 167° apart) [HgO₄, all to one side, with angles of 70, 100, 101 and 167°]", "Ir": "6 O (2 at 1.93 and 4 at 2.00 Å) [IrO₆ octahedron, angles 85 to 95°]", "O1": "1 Ir at 1.93 Å, 3 Hg (2 at 2.49 and 1 at 2.91 Å) and 2 K at 2.62 Å", "O2": "1 Ir at 2.00 Å, 2 Hg at 2.22 and 2.43 Å and 2 K at 2.73 and 2.74 Å"}, "shortest_distances_of_other_pairs_Å": {"Hg–Hg": 3.19, "Hg–Ir": 3.34, "K–K": 3.44, "K–Hg": 3.49, "K–Ir": 3.61}, "lowest_mixture_of_other_formulas": [{"formula": "KIrO3", "space_group": "Pn-3", "share_of_atoms": 0.417, "formation_energy_eV_per_atom": -1.227, "structure_is_from": "the Materials Project"}, {"formula": "HgO", "space_group": "Pnma", "share_of_atoms": 0.333, "formation_energy_eV_per_atom": -0.403, "structure_is_from": "the Materials Project"}, {"formula": "K2HgO2", "space_group": "I4/mmm", "share_of_atoms": 0.208, "formation_energy_eV_per_atom": -1.197, "structure_is_from": "the Materials Project"}, {"formula": "Hg", "share_of_atoms": 0.042}], "energy_above_that_mixture_meV_per_atom": 71}, "notes_on_the_results": {"notes": ["Through its 6 O, Hg1 shares edges with 4 Hg and 2 Ir, and corners with 2 Ir. Through its 4 O, Hg2 shares edges with 3 Hg and 2 Ir. Through its 6 O, Ir shares edges with 6 Hg, and corners with 2 Hg. That count leaves out K.", "Any gap is under 0.05 eV, as the valence and conduction bands touch or nearly do.", "The run with the coupling has a gap of 0.11 eV, and the ground state has none without it, where one under 0.05 eV counts as none. The spins' common axis was held where it started, and another may be lower in energy.", "With spin–orbit coupling, Ir's spin density can point many ways within each atom, and r²SCAN has no unique form for that. The run with it takes the locally collinear form, which follows the spin's direction at each point. The gap and Ir's spin can depend strongly on that choice, and on the code. The projected form, which is the DFT code's default and takes only the spin along one axis, tends to give narrower gaps, and the multicollinear form wider ones. None is known to be the most accurate. We haven't tested this form's energies or densities of states against another code.", "No value is given for the states at the Fermi level or the Sommerfeld coefficient, since the k-mesh may be too coarse for them."]}, "run_times": {"relaxation_and_ground_state": ["The learned potential PET-MAD, first guess at the structure, which DFT may not use (12 atoms): 12 s on 4 vCPUs (Intel Xeon).", "r²SCAN single point, 5 runs (12 atoms): from 15 s (5×5×5 k-mesh, light settings) to 42 s (120 k-points, spin-polarised, light settings) on 4 vCPUs (Intel Xeon), summing to 2.4 min.", "r²SCAN single point, 8 runs (spin-polarised): from 11 s (12 atoms, 144 k-points, light settings) to 3.9 min (24 atoms, 288 k-points) on 16 vCPUs (Intel Xeon), summing to 7.0 min.", "r²SCAN relaxation (12 atoms, 192 k-points, spin-polarised, 7 steps): 28 s on 16 vCPUs (Intel Xeon).", "r²SCAN single point, 3 runs (24 atoms, spin-polarised, light settings): from 96 s (72 k-points) to 2.1 min (60 k-points) on 16 vCPUs (Intel Xeon), summing to 5.7 min.", "r²SCAN single point with band energies, 3 runs (24 atoms, 288 k-points, spin-polarised): from 1.7 min (bands at 61 k-points) to 4.5 min (bands at 194 k-points) on 16 vCPUs (Intel Xeon), summing to 8.2 min.", "r²SCAN single point with band energies (24 atoms, 75 k-points, bands at 16 k-points, with the density of states on a finer mesh, spin-polarised): 3.1 min on 16 vCPUs (Intel Xeon).", "r²SCAN+SOC single point with band energies (24 atoms, 75 k-points, bands at 16 k-points, with a search for the band edges over many further k-points, with the density of states on a finer mesh): 24 min on 16 vCPUs (Intel Xeon).", "Together these used 13 vCPU-hours."]}}